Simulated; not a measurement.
{"formula": "Y4Rh7Ge6", "space_group": "Im-3m", "property": "Bader charges", "method": {"name": "r²SCAN, with Bader's analysis of the density", "program": "our DFT code", "known_error": "In our tests on over 100 crystals, our DFT code's and VASP's mean charges of an element differed by 0.01 e in the median, and by about 0.3 e at most, in perchlorates, where our DFT code's match a calculation with all the electrons."}, "notes": ["Sites are numbered by element in the order of the structure's list, and are given only where an element's atoms differ by 0.05 e or more.", "A Bader charge is not an oxidation state: in a salt it's usually smaller, and in an alloy it also counts how the atoms share the space.", "Our own script averages the atoms' charges, and gives any maximum of the density on a bond between two like atoms of a non-metal or metalloid to those atoms.", "Electrons between the atoms, as in an electride, count as an atom's unless the density has a maximum there."], "structure": {"cell": {"a": 8.357}, "sites": [["Y", "8c", 0.25, 0.25, 0.25], ["Rh", "2a", 0, 0, 0], ["Rh", "12d", 0.25, 0, 0.5], ["Ge", "12e", 0.3233, 0, 0]], "relaxed_in": "r²SCAN", "starting_structure": "a calculated one from the Open Quantum Materials Database"}, "values": {"mean_charges_e": {"Y": 1.77, "Rh": -0.78, "Ge": -0.27}, "charges_of_unlike_sites_e": {"Rh1": -0.6, "Rh2": -0.81}, "mean_basin_volumes_Å3": {"Y": 13.8, "Rh": 18.7, "Ge": 17.6}}, "ground_state": {"method": "r²SCAN", "program": "our DFT code", "energy_above_hull_meV_per_atom": 0, "magnetic_order": "none"}, "run_times": {"this_property": ["Our DFT code, r²SCAN single point with Bader charges (17 atoms, 7×7×7 k-mesh): 41 s on 4 vCPUs (Intel Xeon)."]}}